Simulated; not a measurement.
{"material": "amorphous As₇Se₇₃S₂₀", "family": "selector and phase-change alloys", "design": {"base": "Se", "second": "S", "second_percent": 20, "third": "As", "third_percent": 7, "fourth": null, "fourth_percent": 0}, "nominal_atomic_percent": {"As": 7.0, "S": 20.0, "Se": 73.0}, "method": "One cell of this glass, which learned potentials quenched from the melt and DFT then relaxed. One cell's values scatter about the glass's. The melts were cooled under a load, which was chosen to bring six trial glasses near their measured densities. So fast a quench leaves more disorder than a real glass has, and the composition may really crystallise or unmix. VASP then calculated the cells in r²SCAN+rVV10 at one k-point, without spin. A cell counts as relaxed if no force is over 0.15 eV/Å. A learned potential proposes how the ions follow a strain or a field, and directions in which it slides are pinned. That can leave one cell's modulus a fifth too high. The moduli are Voigt's averages, an upper bound. Neighbours are counted within 0.4 Å of the sum of their covalent radii but not across four-membered rings, and their means are over the atoms. The mean bond length averages each kind of bond's median. The formation energy is from the elements' crystals and molecules, whose runs had their own cutoff and k-meshes, with no correction. The electrons' responses are plain r²SCAN's. The spectrum is of independent electrons on a finer mesh, with the empty bands raised by HSE06's shift. Tauc's line is fitted where α is 100,000 to 400,000 per cm. The index is at 1550 nm, from that spectrum alone. The index leaves out the defects' absorption, below the Tauc gap or under 0.25 eV in r²SCAN. A nearly gapless cell's index can be a fifth from the others'.", "check_against_measurements": {"summary": "Against measurements on chalcogenide films and glasses, this method's mean error, and its root-mean-square error in a change, were: density 3% low and 4% (32 cases, and 1 with no value); Young's modulus 14% low and 20% (32 cases); index 7% high and 11% (18 cases); dielectric constant κ 4% high and 24% (8 cases, and 2 with no value); Tauc gap 22% low and 29% (27 cases). Over amorphous materials of all sorts, they were 1% high and 2% for 50 bond lengths, and 1% high and 13% for 53 coordination numbers. Between like materials the Tauc gap did no better than predicting no change. There were too few cases to judge dielectric constant κ. No formation energy or thermal conductivity was compared.", "properties": {"density": {"bar": "met", "least_change_taken_as_resolved": "10%"}, "Young's modulus": {"bar": "missed, with an error in a change of 20%, against a bar of 13% and 44% for predicting no change", "least_change_taken_as_resolved": "22%"}, "refractive index": {"bar": "missed, with an error in a change of 11%, against a bar of 3.5% and 22% for predicting no change", "least_change_taken_as_resolved": "13%"}, "mean bond length": {"bar": "missed, with an error in a change of 2.7% among films, against a bar of 2% and 22% for predicting no change", "least_change_taken_as_resolved": "4%"}, "mean coordination number": {"bar": "missed, with an error in a change of 13% (15% among films), against a bar of 10% and 69% for predicting no change", "least_change_taken_as_resolved": "17%"}}, "failed": {"Tauc gap, between like materials": "an error in a change of 29%, against a bar of 9% and 24% for predicting no change"}}, "atoms_in_the_cell": {"As": 8, "S": 20, "Se": 74}, "density_g_per_cm3": 3.873, "youngs_modulus_gpa": 11.779, "mean_coordination": 2.078, "mean_bond_length_angstrom": 2.318, "formation_energy_ev_per_atom": 0.081, "bulk_modulus_gpa": 9.678, "shear_modulus_gpa": 4.54, "failures": [], "structure_from_the_learned_potential": {"cubic_cell_side_angstrom": 14.53, "positions_angstrom": {"As": [[1.615, 4.836, 1.2], [14.144, 2.259, 8.755], [9.28, 3.559, 12.212], [2.898, 3.836, 12.63], [2.863, 2.637, 9.023], [4.556, 11.745, 9.822], [7.027, 12.666, 12.237], [0.486, 4.796, 4.63]], "S": [[11.094, 12.686, 0.004], [1.345, 2.576, 7.334], [2.242, 2.964, 0.066], [13.977, 14.059, 13.635], [14.024, 6.816, 4.199], [14.107, 8.908, 0.395], [8.035, 6.44, 8.317], [2.981, 5.631, 7.403], [6.533, 8.922, 12.622], [8.177, 8.085, 4.106], [6.772, 5.007, 4.742], [0.197, 5.37, 14.013], [1.808, 11.944, 13.634], [1.815, 13.224, 5.922], [4.235, 7.339, 0.115], [1.713, 5.826, 12.72], [4.904, 13.113, 11.587], [3.765, 3.167, 3.318], [0.106, 11.554, 8.413], [2.393, 12.784, 2.515]], "Se": [[7.219, 2.597, 9.405], [5.946, 2.518, 13.125], [11.986, 2.239, 4.64], [5.645, 7.583, 11.147], [12.96, 11.36, 2.973], [8.662, 3.883, 4.879], [13.116, 1.265, 12.719], [9.374, 11.303, 14.343], [6.328, 7.941, 0.124], [4.564, 12.524, 2.713], [11.815, 9.556, 3.882], [3.093, 9.288, 0.268], [2.488, 5.009, 9.495], [10.279, 9.232, 13.715], [10.633, 2.459, 10.506], [6.932, 13.576, 7.696], [10.043, 9.088, 11.364], [1.721, 14.116, 13.528], [9.864, 7.566, 8.186], [7.12, 6.458, 3.109], [12.124, 9.797, 10.615], [1.918, 0.456, 2.315], [9.137, 14.481, 4.903], [0.407, 7.893, 9.36], [13.897, 6.707, 7.586], [9.442, 12.183, 5.103], [11.456, 13.109, 7.641], [10.19, 12.067, 9.368], [10.401, 13.431, 11.263], [13.562, 4.455, 9.691], [11.02, 8.247, 2.119], [11.956, 2.671, 0.077], [13.444, 7.845, 11.107], [10.719, 5.387, 12.73], [4.551, 7.152, 7.503], [14.478, 3.728, 2.538], [7.329, 6.078, 10.418], [6.777, 13.751, 14.378], [8.518, 0.572, 7.151], [6.876, 1.252, 2.971], [8.304, 14.516, 11.277], [5.643, 1.69, 10.942], [8.685, 2.812, 2.788], [3.78, 12.182, 5.961], [1.36, 8.981, 1.787], [6.672, 9.747, 4.278], [3.156, 9.978, 5.457], [1.19, 1.746, 10.527], [1.117, 13.486, 7.989], [5.529, 11.878, 0.668], [13.29, 0.246, 4.713], [1.353, 11.158, 11.601], [5.887, 3.82, 7.974], [9.845, 1.979, 13.999], [3.278, 9.99, 11.003], [5.122, 2.288, 1.797], [5.101, 4.705, 13.129], [6.853, 9.872, 7.595], [11.27, 4.261, 9.168], [5.299, 2.135, 6.32], [6.731, 10.711, 9.873], [7.914, 11.468, 3.364], [12.976, 11.445, 6.983], [9.102, 9.74, 7.266], [3.305, 9.148, 7.683], [11.089, 4.62, 1.772], [4.808, 0.314, 7.6], [9.606, 5.59, 0.249], [13.872, 14.419, 2.505], [11.365, 12.964, 2.181], [2.84, 1.44, 4.328], [13.141, 3.811, 5.895], [0.288, 8.074, 5.793], [12.894, 7.192, 1.026]]}}, "structure_relaxed_by_dft": {"cubic_cell_side_angstrom": 14.482, "positions_angstrom": {"As": [[1.525, 4.87, 1.103], [13.986, 2.215, 8.81], [9.209, 3.733, 12.429], [2.943, 3.751, 12.577], [2.794, 2.455, 8.976], [4.479, 11.637, 9.82], [6.927, 12.64, 12.204], [0.454, 4.971, 4.519]], "S": [[10.934, 12.636, 14.384], [1.217, 2.475, 7.331], [2.216, 2.939, 0.037], [13.898, 13.955, 13.614], [13.819, 6.946, 4.212], [14.187, 8.919, 0.355], [7.953, 6.392, 8.306], [2.815, 5.515, 7.399], [6.467, 8.95, 12.479], [8.143, 8.054, 3.555], [6.778, 5.102, 4.839], [0.176, 5.324, 13.804], [1.855, 11.953, 13.694], [1.911, 13.082, 5.924], [4.322, 7.316, 0.22], [1.76, 5.788, 12.63], [4.827, 13.136, 11.491], [3.795, 3.138, 3.284], [0.157, 11.373, 8.363], [2.398, 12.772, 2.538]], "Se": [[7.343, 2.749, 9.357], [5.98, 2.455, 13.03], [12.053, 2.313, 4.508], [5.551, 7.589, 11.035], [12.907, 11.517, 2.799], [8.641, 3.886, 4.952], [12.936, 1.19, 12.753], [9.249, 11.198, 14.296], [6.375, 7.973, 0.041], [4.57, 12.516, 2.749], [11.894, 9.661, 3.797], [3.204, 9.307, 0.485], [2.414, 4.847, 9.489], [10.176, 9.166, 13.606], [10.464, 2.558, 10.679], [7.295, 13.623, 7.835], [9.937, 9.031, 11.256], [1.731, 14.116, 13.55], [9.747, 7.593, 8.207], [6.96, 6.309, 3.009], [12.027, 9.734, 10.499], [1.981, 0.486, 2.245], [9.268, 14.374, 4.733], [0.404, 7.793, 9.376], [13.768, 6.62, 7.613], [9.39, 12.089, 5.038], [11.485, 13.054, 7.595], [10.061, 12.009, 9.193], [10.349, 13.211, 11.196], [13.453, 4.392, 9.8], [11.054, 8.341, 2.082], [11.943, 2.601, 0.132], [13.387, 7.85, 11.121], [10.742, 5.487, 12.922], [4.454, 6.981, 7.509], [14.37, 3.795, 2.488], [7.248, 6.078, 10.4], [6.753, 13.714, 14.365], [8.665, 0.693, 6.989], [6.847, 1.141, 3.027], [8.34, 14.434, 11.319], [5.763, 1.708, 10.819], [8.718, 2.857, 2.846], [3.87, 12.032, 5.971], [1.39, 9.017, 1.878], [6.6, 9.632, 4.09], [3.224, 9.822, 5.476], [1.126, 1.626, 10.525], [1.176, 13.307, 7.981], [5.465, 11.862, 0.688], [13.345, 0.318, 4.565], [1.383, 11.167, 11.653], [5.803, 3.748, 7.932], [9.773, 2.014, 14.1], [3.258, 9.907, 11.098], [5.152, 2.182, 1.809], [5.129, 4.654, 13.119], [6.709, 9.779, 7.532], [11.168, 4.285, 9.241], [5.519, 2.026, 6.261], [6.716, 10.73, 9.79], [7.783, 11.463, 3.327], [12.929, 11.336, 6.957], [8.945, 9.656, 7.104], [3.282, 9.015, 7.726], [10.846, 4.583, 2.028], [4.994, 0.164, 7.466], [9.565, 5.77, 0.47], [13.938, 0.055, 2.333], [11.242, 13.042, 2.049], [2.819, 1.444, 4.304], [13.141, 3.888, 5.83], [0.221, 8.053, 5.877], [12.91, 7.272, 0.967]]}}, "run_times": ["melt and quench on a learned NEP in LAMMPS, and an anneal on PET-MAD-S 1.6, 6 runs (98 to 102 atoms): 983 to 1,191 s each on 4 vCPUs (AMD EPYC).", "r²SCAN+rVV10 relaxation in VASP, 6 runs (98 to 102 atoms): 874 to 10,057 s each on 16 vCPUs (AMD EPYC, Intel Xeon).", "r²SCAN response to a field in VASP, 4 runs (98 to 102 atoms): 1,195 to 3,200 s each on 16 vCPUs (AMD EPYC, Intel Xeon).", "r²SCAN+rVV10 force constants in VASP, 4 runs (98 to 102 atoms): 750 to 1,534 s each on 16 vCPUs (AMD EPYC).", "r²SCAN+rVV10 elastic constants in VASP, 6 runs (98 to 102 atoms): 1,247 to 3,764 s each on 16 vCPUs (AMD EPYC).", "HSE06 levels in VASP, 4 runs (98 to 102 atoms): 189 to 258 s each on 16 vCPUs (AMD EPYC).", "r²SCAN optical spectrum in VASP, 4 runs (98 to 102 atoms): 730 to 1,911 s each on 16 vCPUs (AMD EPYC)."]}